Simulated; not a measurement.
{"formula": "Ca3Au2Sn", "space_group": "P4/mmm", "property": "Mössbauer parameters", "of": {"nucleus": "119Sn"}, "method": {"name": "r²SCAN", "program": "dft", "known_error": "In our tests its isomer shifts missed 27 measured ones by 0.12 mm/s on average, and its splittings were typically a quarter off, and too large for tin(II)."}, "notes": ["The parameters are for atoms at rest. Velocities are for the γ ray of 23.87 keV. The splitting has the sign of eQVzz, for the excited level's tabulated quadrupole moment Q of −132 mb (Stone, IAEA, INDC(NDS)-0833, 2021).", "The isomer shift is against CaSnO₃ or SnO₂, from the density at the nucleus by a straight line that is fitted to the measured shifts of 27 sites. How well it ranks similar crystals hasn't been tested.", "Spin–orbit coupling is left out, which can move the gradients at and beside Au and Sn. In our tests it moved some heavy elements' by next to nothing, and Bi's in Bi₂Se₃ by over half."], "structure": {"cell": {"a": 3.617, "c": 11.437}, "sites": [["Ca", "1a", 0, 0, 0], ["Ca", "2g", 0, 0, 0.3158], ["Au", "2h", 0.5, 0.5, 0.1592], ["Sn", "1d", 0.5, 0.5, 0.5]], "relaxed_in": "r²SCAN", "starting_structure": "a calculated one from the Alexandria database"}, "values": {"sites": {"Sn": {"isomer_shift_mm_per_s": 2.22, "quadrupole_splitting_mm_per_s": 1.4, "Vzz_1e21_V_per_m2": -16.9, "asymmetry": 0, "Vzz_axis": "along c"}}}, "ground_state": {"method": "r²SCAN", "program": "dft", "energy_above_hull_meV_per_atom": 35, "magnetic_order": "none"}, "notes_on_the_results": {"notes": ["By Löwdin's projections, Sn's valence shell holds 1.52 s and 3.09 p electrons, of which the p orbital along the axis of Vzz holds 1.22 electrons, and the two across it 0.93 each on average. These counts move charge from anions to cations, so they compare only between sites with like neighbours, and to about 0.03 electron. In our tests such counts followed large changes of a gradient, but not always those of about 10%. In a few test crystals an s electron was worth about +3.6 mm/s of shift, and a p electron −0.4."]}, "run_times": {"this_property": ["r²SCAN single point with electric field gradients (6 atoms, 2,560 k-points): 10 s on 16 vCPUs (AMD EPYC).", "r²SCAN single point with electric field gradients (6 atoms, 1,296 k-points): 17 s on 4 vCPUs (AMD EPYC).", "r²SCAN single point (6 atoms, 588 k-points): 13 s on 4 vCPUs (AMD EPYC).", "Together these used 4.7 vCPU-minutes."]}}